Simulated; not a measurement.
{"formula": "BaCa4Ag2", "space_group": "P2_1/m", "property": "Bader charges", "method": {"name": "r²SCAN, with Bader's analysis of the density", "program": "our DFT code", "known_error": "In our tests on over 100 crystals, our DFT code's and VASP's mean charges of an element differed by 0.01 e in the median, and by about 0.3 e at most, in perchlorates, where our DFT code's match a calculation with all the electrons."}, "notes": ["Sites are numbered by element in the order of the structure's list, and are given only where an element's atoms differ by 0.05 e or more.", "A Bader charge is not an oxidation state: in a salt it's usually smaller, and in an alloy it also counts how the atoms share the space.", "Our own script averages the atoms' charges, and gives any maximum of the density on a bond between two like atoms of a non-metal or metalloid to those atoms.", "Electrons between the atoms, as in an electride, count as an atom's unless the density has a maximum there."], "caution": "The crystal's structure or ground state is in some doubt; see the notes after the results.", "structure": {"cell": {"a": 8.488, "b": 6.994, "c": 9.113, "beta": 112.31}, "sites": [["Ba", "2e", 0.0051, 0.25, 0.3489], ["Ca", "2e", 0.3464, 0.25, 0.7711], ["Ca", "2e", 0.6052, 0.25, 0.4839], ["Ca", "4f", 0.2446, 0.0004, 0.0814], ["Ag", "2e", 0.5826, 0.25, 0.127], ["Ag", "2e", 0.9829, 0.25, 0.7841]], "relaxed_in": "r²SCAN", "starting_structure": "a calculated one from the Alexandria database"}, "values": {"mean_charges_e": {"Ba": 0.95, "Ca": 1.02, "Ag": -2.51}, "charges_of_unlike_sites_e": {"Ca1": 0.86, "Ca2": 1.0, "Ca3": 1.1}, "mean_basin_volumes_Å3": {"Ba": 37.6, "Ca": 23.6, "Ag": 59.1}}, "ground_state": {"method": "r²SCAN", "program": "our DFT code", "energy_above_hull_meV_per_atom": 47, "magnetic_order": "ferromagnetic", "kind_of_order_is_decided_in_this_method": false}, "notes_on_the_results": {"notes": ["The remaining notes are on the crystal's structure and ground state.", "The magnetic order is undecided, since no order with opposed spins was tried. DFT often gives a metal weak moments that the real one lacks, so this one's may not be real."]}, "run_times": {"this_property": ["Our DFT code, r²SCAN single point with Bader charges (14 atoms, 180 k-points, spin-polarised): 3.4 min on 16 vCPUs (Intel Xeon)."]}}